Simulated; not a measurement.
{"formula": "CuTiF6", "space_group": "P-1", "property": "refractive index and optical absorption", "method": {"name": "r²SCAN by independent particles, moved to HSE06's gap, without excitons, local fields, phonons or spin–orbit coupling", "program": "dft", "known_error": "We have no test on magnets, and in our tests on 54 other crystals with direct gaps over 1.2 eV, it missed the refractive index measured below the gap by 3% on average."}, "notes": ["The onsets share the error of HSE06's gap. In our tests on 44 magnetic insulators of 3d metals, HSE06 missed the measured gap, mostly an edge of absorption, by 0.7 eV on average, and was usually too wide.", "The remaining notes are on the crystal's structure and ground state.", "r²SCAN can choose the wrong magnetic order, or give one to a crystal that really has none."], "caution": "Some of these results are doubtful; see the notes after them.", "values": {"refractive_index_at_long_wavelengths": 1.56, "electronic_permittivity": 2.45, "refractive_index_at_589_nm": 1.58, "refractive_index_at_589_nm_by_polarisation": {"nearly perpendicular to the bc plane": 1.56, "at 12° from c": 1.58, "at 38° from b": 1.61}, "birefringence_at_long_wavelengths": 0.05, "birefringence_at_589_nm": 0.053, "abbe_number": 52, "onset_of_direct_absorption_at_1_per_μm_eV": 4.59, "onset_above_band_gap_eV": 0.07, "onset_of_direct_absorption_at_10_per_μm_eV": 6.2, "direct_absorption_at_589_nm_per_μm": 0, "efficiency_of_an_ideal_solar_cell_0.5_μm_thick_by_direct_absorption_percent": 0.0}, "structure": {"cell": {"a": 4.99, "b": 5.098, "c": 5.292, "alpha": 62.46, "beta": 89.75, "gamma": 61.78}, "sites": [["Cu", "1a", 0, 0, 0], ["Ti", "1f", 0.5, 0, 0.5], ["F", "2i", 0.1446, 0.1122, 0.2496], ["F", "2i", 0.2476, 0.1194, 0.7429], ["F", "2i", 0.3985, 0.4529, 0.2724]], "relaxed_in": "r²SCAN", "starting_structure": "a calculated one from the Open Quantum Materials Database"}, "ground_state": {"method": "r²SCAN", "program": "dft", "energy_above_hull_meV_per_atom": 0, "magnetic_order": "antiferromagnetic"}, "notes_on_the_results": {"notes": ["Every transition is moved up by 3.40 eV, which makes the least direct gap 4.54 eV, as in HSE06. The band gap in HSE06 is 4.52 eV, and without phonons nothing is absorbed between the two.", "The transition across r²SCAN's least direct gap is forbidden or nearly so: its Kane energy 2|p|²/m is under 0.01 eV. No transition at that point up to 3.0 eV higher has a mean Kane energy of 1 eV.", "Some polarisation reaches 1 per μm at 4.56 eV, but from 4.87 to 5.37 eV none does, and only at 5.58 eV do they all. The first polarisation lies nearly perpendicular to the bc plane and the last at 41° from b, 58° apart. In between, the strongest absorption falls back to 0.00 per μm, at 4.99 eV.", "Up to 12 eV, the mean ε₂, smoothed by 0.1 eV, has 5 peaks, of which the lowest in energy and the most prominent are 0.16 at 5.6 eV, 1.2 at 6.4 eV, 1.5 at 8.1 eV and 4.9 at 9.4 eV.", "The shift exceeds the gap that it corrects, so the strength of the absorption near the edge is uncertain. Where that absorption is strong, the index is uncertain too, even at long wavelengths. In a magnet one shift for all transitions is crude, and those within an ion's own shell, which colour many such crystals, are missing.", "A weaker band lies below the main absorption, and the onset at 1 per μm may be either's.", "The remaining notes are on the crystal's structure and ground state.", "The crystal's relaxation began in space group R-3 with 8 atoms in the primitive cell, and didn't keep that symmetry.", "Learned potentials relaxed some other structures of this formula and put them higher, and DFT didn't calculate them, so one may still be lower.", "Without a U, the gap in r²SCAN of a compound with moments on an open d shell can be several times too narrow."]}, "run_times": {"this_property": ["HSE06 single point with band energies (16 atoms, 40 k-points, bands at 4 k-points, spin-polarised): 40 s on 16 vCPUs (AMD EPYC).", "r²SCAN single point with independent-particle optics (16 atoms, 210 k-points, 105-point k-mesh for the optics, 129 bands, k·p interpolation between the k-points, spin-polarised): 53 s on 16 vCPUs (AMD EPYC).", "r²SCAN single point with independent-particle optics (16 atoms, 210 k-points, 1 k-point for the optics, 31 empty bands, spin-polarised): 30 s on 16 vCPUs (AMD EPYC).", "Together these used 33 vCPU-minutes."]}}